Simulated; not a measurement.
{"formula": "Zr2Se3", "space_group": "C2/c", "property": "electric field gradients and quadrupole couplings", "method": {"name": "r²SCAN", "program": "dft", "known_error": "In our tests on 74 crystals, 83 quadrupole couplings of various elements lay typically 10% from the measured ones, and within 25% four times in five, though small ones can be far off."}, "notes": ["The gradients are for atoms at rest. Vzz is the tensor's principal value of largest size. A coupling is the size of eQVzz/h, for the isotope's tabulated quadrupole moment Q (Stone, IAEA, INDC(NDS)-0833, 2021). A site's number counts its element's sites in the structure's order.", "The remaining notes are on the crystal's structure and ground state.", "The crystal lies 49 meV per atom above another structure of this formula, one built by analogy with a form of Hf₂Se₃, in space group Cc."], "caution": "Some of these results are doubtful; see the notes after them.", "values": {"sites": {"Zr1": {"Vzz_1e21_V_per_m2": 2.01, "asymmetry": 0.94, "Vzz_axis": "towards a neighbouring Se", "isotope": "91Zr", "quadrupole_coupling_size_MHz": 8.53, "highest_NQR_line_MHz": 2.28}, "Zr2": {"Vzz_1e21_V_per_m2": -2.49, "asymmetry": 0.33, "Vzz_axis": "at 71° to its shortest bond (to Se)", "isotope": "91Zr", "quadrupole_coupling_size_MHz": 10.6, "highest_NQR_line_MHz": 3.12}, "Se1": {"Vzz_1e21_V_per_m2": -10.7, "asymmetry": 0.14}, "Se2": {"Vzz_1e21_V_per_m2": 1.09, "asymmetry": 0.73}}}, "structure": {"cell": {"a": 6.598, "b": 11.388, "c": 6.534, "beta": 109.56}, "sites": [["Zr", "4e", 0, 0.2477, 0.25], ["Zr", "4e", 0, 0.9191, 0.25], ["Se", "4c", 0.25, 0.25, 0], ["Se", "8f", 0.2363, 0.4208, 0.5029]], "relaxed_in": "r²SCAN", "starting_structure": "a calculated one from the Alexandria database"}, "ground_state": {"method": "r²SCAN", "program": "dft", "energy_above_hull_meV_per_atom": 49, "magnetic_order": "none"}, "notes_on_the_results": {"notes": ["At Se1 and Se2, a coarser mesh of k-points may change the gradient by up to a quarter, or by 0.04 × 10²¹ V/m² where it is small.", "Where the asymmetry is near 1, Vzz's sign and axis say little."]}, "run_times": {"this_property": ["r²SCAN single point with electric field gradients, 2 runs (10 atoms): 22 s (864 k-points) and 45 s (2,028 k-points) on 16 vCPUs (AMD EPYC)."]}}